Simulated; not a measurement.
{"formula": "TlBa2AcO5", "space_group": "Cmc2_1", "property": "relaxed structure and formation energy", "method": {"name": "r²SCAN", "program": "dft", "known_error": "On oxides and halides in our tests, it missed measured formation enthalpies by 0.07 eV per atom and volumes by 1% on average."}, "notes": ["DFT took every step of the relaxation. No distortion of lower symmetry was looked for, except any that an order of spins or orbitals brings, so the crystal may be unstable against one.", "The values with spin–orbit coupling rest on a further run, with no atom moved. All the others leave it out.", "The hull is built from a list of measured and predicted phases of these elements, in the same method. Most of those were relaxed by a learned potential and then loosely by DFT, which in a few left the potential's cell as it was.", "Without spin–orbit coupling, which lowers free atoms of Tl, Pb, Bi and Po, the cohesive energy is too high.", "A label such as Ba1 counts that element's sites, in the structure's order.", "Our list of phases has no other structure of this formula, so none was compared.", "Actinium has no stable isotope, so this crystal is radioactive.", "The gap in r²SCAN is typically 20 to 30% too narrow, by our tests.", "With spin–orbit coupling a gap in r²SCAN is usually too narrow, so it needn't be nearer the real one than the gap without."], "caution": "Some of these results are doubtful; see the notes after them.", "values": {"formation_energy_eV_per_atom": -2.459, "energy_above_hull_meV_per_atom": 38, "cohesive_energy_eV_per_atom": 5.11, "band_gap_eV": 1.38, "gap_is_direct": false, "least_direct_gap_eV": 1.71, "density_g_per_cm3": 7.36, "volume_Å3_per_atom": 19.71, "magnetic_order": "none", "formation_energy_with_spin_orbit_eV_per_atom": -2.453, "band_gap_with_spin_orbit_eV": 1.21, "least_direct_gap_with_spin_orbit_eV": 1.67, "dimensions_of_bonding": 3, "is_polar": true, "nearest_neighbours_Å": {"Tl–O": 2.13, "Ac–O": 2.47, "Ba–O": 2.6}, "neighbours": {"Tl": "4 O (1 at 2.13, 1 at 2.14 and 2 at 2.22 Å) [TlO₄ tetrahedron, angles 103 to 121°]", "Ba1": "6 O at 2.60 to 2.82 Å [BaO₆ octahedron, angles 70 to 111°]", "Ba2": "7 O at 2.66 to 2.99 Å", "Ac": "6 O at 2.47 to 2.56 Å [AcO₆ octahedron, angles 77 to 107°]", "O1": "1 Tl at 2.14 Å and 4 Ba (2 at 2.72 and 2 at 2.92 Å)", "O2": "1 Tl at 2.13 Å, 1 Ac at 2.47 Å and 2 Ba at 2.69 Å", "O3": "2 Ac at 2.54 Å and 3 Ba (1 at 2.66 and 2 at 2.74 Å)", "O4": "2 Ac at 2.52 Å and 3 Ba (1 at 2.60 and 2 at 2.99 Å)", "O5": "2 Tl at 2.22 Å (116° apart), 1 Ac at 2.56 Å and 1 Ba at 2.82 Å"}, "shortest_distances_of_other_pairs_Å": {"Ba–Ac": 3.53, "Tl–Tl": 3.76, "Ba–Ba": 3.76, "Ac–Ac": 3.76}, "lowest_mixture_of_other_formulas": [{"formula": "Tl2Ba2O5", "space_group": "Pnma", "share_of_atoms": 0.5, "formation_energy_eV_per_atom": -1.769, "structure_is_from": "the Materials Project"}, {"formula": "Ac2O3", "space_group": "P-3m1", "share_of_atoms": 0.278, "formation_energy_eV_per_atom": -3.6, "structure_is_from": "the Materials Project"}, {"formula": "BaO", "space_group": "Fm-3m", "share_of_atoms": 0.222, "formation_energy_eV_per_atom": -2.759, "structure_is_from": "the Materials Project"}], "energy_above_that_mixture_meV_per_atom": 38}, "structure": {"cell": {"a": 3.757, "b": 15.101, "c": 12.506}, "sites": [["Tl", "4a", 0, 0.0039, 0], ["Ba", "4a", 0, 0.3751, 0.2361], ["Ba", "4a", 0, 0.3742, 0.7493], ["Ac", "4a", 0, 0.2612, 0.4829], ["O", "4a", 0, 0.0066, 0.6703], ["O", "4a", 0, 0.1121, 0.4025], ["O", "4a", 0, 0.2186, 0.8484], ["O", "4a", 0, 0.234, 0.117], ["O", "4a", 0, 0.4291, 0.452]], "relaxed_in": "r²SCAN", "before_relaxation": {"source": "a calculated one from the Alexandria database", "space_group": "Cmc2_1", "cell": {"a": 3.793, "b": 15.33, "c": 12.616}, "sites": [["Tl", "4a", 0, 0.0033, 0], ["Ba", "4a", 0, 0.3742, 0.2334], ["Ba", "4a", 0, 0.3742, 0.7518], ["Ac", "4a", 0, 0.2634, 0.4819], ["O", "4a", 0, 0.0063, 0.6713], ["O", "4a", 0, 0.1147, 0.4053], ["O", "4a", 0, 0.218, 0.8483], ["O", "4a", 0, 0.2334, 0.1138], ["O", "4a", 0, 0.4297, 0.4495]]}}, "notes_on_the_results": {"notes": ["Through its 4 O, Tl shares corners with 2 Tl (Tl–O–Tl 116°), 8 Ba and 3 Ac. Through its 6 O, Ba1 shares a face with 1 Ac, edges with 5 Ba, and corners with 4 Tl, 2 Ba (Ba–O–Ba 142°) and 4 Ac. Through its 7 O, Ba2 shares faces with 2 Ba, edges with 3 Ba and 3 Ac, and corners with 4 Tl, 2 Ba and 2 Ac. Through its 6 O, Ac shares a face with 1 Ba, edges with 3 Ba and 2 Ac, and corners with 3 Tl and 6 Ba.", "Started from a learned potential's guess instead, DFT relaxes the crystal into another form, which isn't clearly lower.", "The formation energy is relative to hcp Tl, bcc Ba, fcc Ac and O₂ molecules.", "No moments survive from a start with parallel spins.", "The band gap is indirect, from the zone-boundary point k = (0.5, 0.5, 0.5) to Γ. The least direct gap lies at Γ. Here k is in the reciprocal axes of the conventional cell."]}, "run_times": {"relaxation_and_ground_state": ["The learned potential PET-MAD, first guess at the structure, which DFT may not use (18 atoms): 20 s on 4 vCPUs (AMD EPYC).", "r²SCAN single point, 6 runs (18 atoms): from 44 s (20 k-points) to 2.1 min (160 k-points) on 4 vCPUs (Intel Xeon), summing to 9.6 min.", "r²SCAN relaxation (18 atoms, 81 k-points, 11 steps): 1.9 min on 16 vCPUs (Intel Xeon).", "r²SCAN relaxation, 2 runs (18 atoms, 6 steps): 4.2 min (20 k-points) and 4.3 min (24 k-points) on 4 vCPUs (Intel Xeon).", "r²SCAN single point with band energies (18 atoms, 24 k-points, bands at 67 k-points): 24 s on 16 vCPUs (Intel Xeon).", "r²SCAN single point with band energies, 2 runs (18 atoms, 24 k-points): 93 s (bands at 21 k-points) and 96 s (bands at 23 k-points) on 4 vCPUs (Intel Xeon).", "r²SCAN+SOC single point with band energies, 2 runs (18 atoms, 20 k-points): 81 s (bands at 11 k-points) and 25 min (with a search for the band edges over many further k-points) on 16 vCPUs (Intel Xeon).", "Together these used 9.1 vCPU-hours."]}}